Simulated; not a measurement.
{"formula": "AgGa2AsSe2", "space_group": "I-4m2", "property": "doping limits", "method": {"name": "r²SCAN+rVV10 supercells of the charged native defects, at one k-point, corrected for their size, and set against HSE06's band edges", "program": "VASP 6.6.1, with our DFT code for the band edges and the permittivity, and pydefect 0.10.1 for the correction", "known_error": "Where two crystals' limits differed by 0.75 eV or more, the one with the lower value had reached the higher measured carrier density in 26 of 26 p-type pairs, mostly against three oxides, and 36 of 47 n-type ones, and in wide gaps the limits can be too hopeful by 0.7 eV or more."}, "notes": ["The limits are from vacancies of Ag, Ga, As and Se; interstitial Ag, Ga, As and Se; the antisites Se on As, Se on Ag, Se on Ga, As on Ag, As on Ga, Ag on Se, Ag on As, Ga on Se, Ga on Ag, As on Se, Ag on Ga and Ga on As. Net charges are in brackets, with any spin. With its electrons paired, each is taken at its usual charges, or, if it has none, at growing charges of both signs, up to one that is too great for it, and beyond 4 only as far as its ions' full charges lead. Unpaired electrons are tried where one of those states has a level for them. A listed state needn't be the defect's stable one anywhere in the gap, and at a high charge may include carriers that the host traps beside it. The supercell has 54 atoms, and its images lie 11.9 Å apart. There, at one mean-value k-point, away from Γ, VASP relaxed 105 defect structures with PBEsol, and then, with r²SCAN+rVV10, each defect's best at each charge that it held. A relaxation stops, often at its first step in the second functional, once it is predicted to gain under 4 meV more in the first or 8 meV in the second, and that gain is counted. One that runs out of steps may have up to 50 meV left. The size correction (after Kumagai and Oba) uses a static permittivity of 9.8 to 11.4 by axis, from our DFT code's perturbation theory with r²SCAN. That functional gives this crystal a direct gap of only 0.40 eV, so the permittivity is a rough one, from a coarse k-mesh that avoids the points of high symmetry.", "A limit is the Fermi level at which the first of these native defects costs nothing, and says nothing of whether a dopant dissolves or is shallow.", "The remaining notes are on the crystal's structure and ground state.", "r²SCAN+rVV10 puts Cu's and Ag's filled d levels too high, so such a compound's gap is typically 0.6 to 1.1 eV too narrow, and can close."], "values": {"host_band_gap_eV": 0.92, "p_type_limit_above_valence_band_eV": 0.05, "n_type_limit_below_conduction_band_eV": 0.18, "growth_for_these_limits": "the best for each doping"}, "structure": {"cell": {"a": 3.963, "c": 18.236}, "sites": [["Ag", "2a", 0, 0, 0], ["Ga", "4e", 0, 0, 0.3273], ["As", "2c", 0, 0.5, 0.25], ["Se", "4f", 0, 0.5, 0.5946]], "relaxed_in": "r²SCAN+rVV10", "starting_structure": "a calculated one, made by putting other elements into a structure from the Materials Project or the Crystallography Open Database and relaxing it with the learned potential PET-OMat"}, "ground_state": {"method": "r²SCAN+rVV10", "program": "our DFT code", "energy_above_hull_meV_per_atom": 24, "magnetic_order": "none"}, "notes_on_the_results": {"notes": ["Aligned by the mean electrostatic potential, HSE06's valence-band top lies 0.29 eV below r²SCAN+rVV10's, and its conduction-band bottom 0.28 eV above r²SCAN+rVV10's, whose gap is 0.34 eV with the supercell's settings. The chemical potentials are bounded by the crystal's competing phases, calculated in our DFT code with r²SCAN+rVV10 at 0 K. Any lower form of its own formula is ignored. These energies put the crystal 24 meV per atom above its competing phases of other formulas, which is within the functional's error, so it is taken as level with them, which narrows the chemical potentials' range or fixes them.", "p-type limit: 0.05 eV, counted from the valence-band top into the gap. With the Fermi level there, Se on As (+) costs nothing. By HSE06's edges that is too near the edge to tell whether p-type doping is hindered. This is with chemical potentials, counted from the elements at 0 K, of 0.00 eV for Ag, −0.88 eV for Ga, 0.00 eV for As and −0.59 eV for Se, in equilibrium with elemental Ag, elemental As, solid GaAs from the Materials Project and solid AgGaSe₂ from the Materials Project.", "In that growth, with the Fermi level at the valence-band top, the formation energies, in the order in which the donors would pin it, are −0.05 eV for Se on As (+), 0.38 eV for Ga on Ag (2+), 0.59 eV for interstitial Ag (+), 1.40 eV for As on Ag (2+), 2.25 eV for interstitial Ga (3+), 2.48 eV for interstitial As (3+), 0.93 eV for Ga on Ag (+, spin 1/2), 1.89 eV for As on Ga (2+), 1.91 eV for interstitial Ga (2+, spin 1/2), 1.96 eV for interstitial As (2+, spin 1/2), 1.07 eV for As on Ga (+, spin 1/2), 2.24 eV for the Se vacancy (2+), 2.45 eV for Ag on As (2+), 1.28 eV for As on Ag (+, spin 1/2), 1.62 eV for interstitial As (+), 1.69 eV for interstitial Ga (+), 1.74 eV for Ag on Se (+), 1.93 eV for Se on Ag (+), 2.23 eV for Se on Ga (+), 2.26 eV for Ga on Se (+), 2.48 eV for the Se vacancy (+, spin 1/2), 2.64 eV for Ag on As (+, spin 1/2) and 2.69 eV for the As vacancy (+). Where a defect costs more at a greater charge, by these energies it never takes that charge with the Fermi level in the gap. Se on As (+) has 4 Ga at 2.54 Å, where As had 4 Ga at 2.43 Å.", "n-type limit: 0.18 eV, counted from the conduction-band bottom into the gap. With the Fermi level there, the Ag vacancy (−) costs nothing. By HSE06's edges that is too near the edge to tell whether n-type doping is hindered. This is in the same growth.", "In that growth, with the Fermi level at the conduction-band bottom, the formation energies, in the order in which the acceptors would pin it, are −0.18 eV for the Ag vacancy (−), 0.71 eV for Ag on Ga (2−), 0.37 eV for As on Se (−), 1.30 eV for the Ga vacancy (3−), 1.45 eV for the Ga vacancy (2−, spin 1/2), 1.56 eV for the Se vacancy (2−), 0.81 eV for Ag on Ga (−, spin 1/2), 3.42 eV for the As vacancy (3−), 4.62 eV for the As vacancy (4−, spin 1/2), 3.74 eV for Ag on Se (3−), 2.70 eV for Ga on As (2−), 5.43 eV for Ag on As (4−), 1.46 eV for the Se vacancy (−, spin 1/2), 3.22 eV for the As vacancy (2−, spin 1/2), 3.23 eV for Ag on Se (2−, spin 1/2), 4.85 eV for Ga on Se (3−), 4.94 eV for Ag on As (3−, spin 1/2), 3.55 eV for Ag on As (2−), 1.97 eV for Ag on Se (−), 3.97 eV for interstitial Se (2−), 2.14 eV for Ga on Se (−), 2.20 eV for interstitial As (−), 2.88 eV for the As vacancy (−), 3.09 eV for Ga on As (−, spin 1/2), 3.27 eV for interstitial Se (−, spin 1/2) and 3.33 eV for Ag on As (−, spin 1/2). Where a defect costs more at a greater charge, by these energies it never takes that charge with the Fermi level in the gap. For interstitial As (3−) there is only a rough estimate from PBEsol, by which it would pin the Fermi level later. Around the Ag vacancy (−), its 4 nearest Se (at first 2.63 Å away) move about 0.2 Å inwards.", "The As vacancy (3+), the As vacancy (2+), Se on Ag (3+), Se on Ag (2+), Se on Ga (3+), Se on Ga (2+), As on Ag (4+), As on Ag (3+), Ag on Se (3+), Ag on Se (2+), Ag on As (4+), Ag on As (3+), Ga on Se (3+) and Ga on Se (2+) are left out, since each doesn't hold that charge here, and takes electrons from the valence band or from distant atoms. Ga on Se (2−) is left out, since it doesn't hold that charge here, and gives electrons to the conduction band or to distant atoms. Whether a defect holds a charge was tested only in PBEsol or r²SCAN, so a state that is left out might be held with the Fermi level between r²SCAN's band edge and HSE06's. Both limits lie beyond r²SCAN's own band edges, so such a state could pin the Fermi level sooner. A hole or an electron in a wide orbital that is made of a band's own states is taken to move with that band's edge from r²SCAN to HSE06. The formation energies above include that change, which is 0.59 eV for As on Ga (2+), 0.29 eV for the Ga vacancy (2−, spin 1/2), 0.28 eV for Ag on Se (2−, spin 1/2), 0.28 eV for Ag on As (3−, spin 1/2) and 0.29 eV for Ga on As (−, spin 1/2)."]}, "run_times": {"this_property": ["Our DFT code, r²SCAN single point, 2 runs (6 atoms): 11 s (256 k-points) and 16 s (64 k-points) on 4 vCPUs.", "Our DFT code, r²SCAN single point with band energies, 4 runs (6 atoms): from 9 s (243 k-points, bands at 3 k-points) to 15 s (243 k-points, bands at 87 k-points) on 4 vCPUs, summing to 43 s.", "Our DFT code, HSE06 single point, 2 runs (6 atoms, 147 k-points): 32 to 40 s each on 16 vCPUs (AMD EPYC).", "Our DFT code, r²SCAN DFPT permittivity and Born charges with their ground state (6 atoms, 64 k-points): 4.3 min on 4 vCPUs (AMD EPYC).", "Our DFT code, r²SCAN DFPT Γ-point phonons with their ground state (6 atoms, 64 k-points): 12 min on 4 vCPUs (AMD EPYC).", "pydefect, finite-size charge corrections, 154 runs: 2 to 5 s each on 4 vCPUs (AMD EPYC), summing to 7.4 min.", "Its runs, timed or not, include those on the perfect crystal, and any on an element, but not those behind its hull of competing phases."]}}